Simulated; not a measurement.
{"formula": "Ni2PdTe4", "space_group": "Fd-3m", "property": "magnetic moments under pressure", "method": {"name": "r²SCAN, from cells of slightly less and more volume with the shape and atoms relaxed, at 0 K", "program": "dft", "known_error": "In our tests of r²SCAN on three strongly magnetic metals, the net moment's fall with pressure was within 12% of the measured one in two of them, but three times too small in YFe₂, and in 29 crystals whose d ln m/d ln V was 1 or more, another meta-GGA found no magnetic order in half, and typically differed by a factor of two in the rest."}, "notes": ["The values leave out spin–orbit coupling."], "caution": "The crystal's structure or ground state is in some doubt; see the notes after the results.", "structure": {"origin_choice": 2, "cell": {"a": 10.877}, "sites": [["Ni", "16c", 0, 0, 0], ["Pd", "8b", 0.375, 0.375, 0.375], ["Te", "32e", 0.237, 0.237, 0.237]], "relaxed_in": "r²SCAN", "starting_structure": "a calculated one from the Alexandria database"}, "values": {"log_moment_slope_with_log_volume": 4.19, "hydrostatic_bulk_modulus_GPa": 82.0}, "ground_state": {"method": "r²SCAN", "program": "dft", "energy_above_hull_meV_per_atom": 0, "magnetic_order": "ferromagnetic"}, "notes_on_the_results": {"notes": ["With 2% less and more volume (steps of 0.02 in ln V), and the shape and atoms relaxed, in the same magnetic order, the pressure changes by +1.72 and −1.56 GPa, which is a bulk modulus of 82.0 GPa.", "The integral of the spin density's size, which is 0.08 μB per atom, changes by −7.33% when squeezed and by +9.42% when stretched, so d ln m/d ln V is 4.19. The net moment changes by −0.018 and +0.022 μB per formula unit.", "The remaining notes are on the crystal's structure and ground state.", "DFT often gives a metal weak moments that the real one lacks, so this one's may not be real."]}, "run_times": {"this_property": ["r²SCAN relaxation in a fixed cell, 3 runs (14 atoms, 7×7×7 k-mesh, spin-polarised): from 20 s (2 steps) to 28 s (3 steps) on 16 vCPUs (AMD EPYC), summing to 75 s."]}}